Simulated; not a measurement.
{"formula": "HfMoN2", "space_group": "Pnma", "property": "dilute substitutional solute", "of": {"solute": "Sc"}, "method": {"name": "r²SCAN supercell, relaxed in a fixed cell and corrected for its strain", "program": "dft", "known_error": "In pure non-magnetic metals, plain r²SCAN missed 22 measured heats of solution by 0.13 eV on average and up to 0.5, 32 changes of volume by 0.6 Å³ and up to 3.8, with transition metals' the worst, and 18 bindings with a vacancy by 0.07 eV and up to 0.2, and all three heats at saturation were 0.3 to 0.7 eV too high; no compound was checked."}, "notes": ["One atom of Sc took the place of one of Hf or Mo or N in a supercell of 96 atoms that repeats every 10.6 Å, and the atoms were relaxed in the fixed cell. Each of four unlike sites was calculated.", "An element's sites are numbered in the order in which the structure lists them.", "The values leave out spin–orbit coupling."], "structure": {"cell": {"a": 5.481, "b": 3.025, "c": 10.459}, "sites": [["Hf", "4c", 0.0896, 0.25, 0.1521], ["Mo", "4c", 0.4297, 0.25, 0.9059], ["N", "4c", 0.1575, 0.25, 0.7564], ["N", "4c", 0.2809, 0.25, 0.5026]], "relaxed_in": "r²SCAN", "starting_structure": "a calculated one from the Alexandria database"}, "values": {"replaces": "Hf", "heat_of_solution_from_its_element_eV": -3.71, "chemical_potential_of_the_replaced_atom_for_that_heat_from_its_element_eV": -2.92, "heat_of_solution_at_saturation_eV": -0.31, "change_of_volume_Å3_per_solute_atom": -0.7}, "ground_state": {"method": "r²SCAN", "program": "dft", "energy_above_hull_meV_per_atom": 15, "magnetic_order": "none"}, "notes_on_the_results": {"notes": ["Its heat of solution on Hf is −3.71 eV, counted from hcp Sc (space group P6_3/mmc, ferromagnetic in r²SCAN, unlike the real metal; the moments lower that metal by about 40 meV per Sc atom), so dissolving it gives off heat. That is for the growth of the host that favours the solute most, with a chemical potential, counted from the element at 0 K, of −2.92 eV for Hf, in equilibrium with elemental Mo, solid Hf₃N₄ from the Materials Project and solid Mo₅N₆ (structure by analogy). The heat would be −2.64 eV on Mo, 6.23 eV on N2 and 8.18 eV on N1, in the growth that favours each. At saturation the heat on Hf is −0.31 eV, with chemical potentials, counted from the elements at 0 K, of −3.40 eV for Sc and −2.92 eV for Hf, in equilibrium with elemental Mo, solid Hf₃N₄ from the Materials Project, solid Mo₅N₆ (structure by analogy) and solid Sc₅Hf₃N₈ from Alexandria. That heat depends on how stable solid Mo₅N₆ and solid Sc₅Hf₃N₈ really are, for which only a predicted structure was used. With little or no cost even then, it may dissolve far beyond the dilute limit, or form a compound that isn't listed.", "With the Sc on Hf, relaxing moves the nearest atoms: 7 N by 0.02 Å outwards. The Sc ends 0.04 Å off the site, and as nearest neighbours has 7 N at 2.26 to 2.38 Å. By the cell's stress and the host's bulk modulus, each atom of Sc would shrink the crystal by 0.7 Å³, or 6% of a mean atom's volume. The Sc has next to no moment.", "On Mo the Sc would change the volume by +2.0 Å³, and has 5 N at 2.14 to 2.29 Å. On N2 it would change the volume by +15.0 Å³, ends 0.82 Å off the site, and has 1 Hf at 2.32 Å, 4 N at 2.32 to 2.39 Å and 2 Mo at 2.51 Å. On N1 it would change the volume by +18.6 Å³, ends 1.40 Å off the site, and has 3 N at 2.11 to 2.26 Å, 1 Mo at 2.35 Å and 1 Hf at 2.37 Å.", "No site between the atoms was calculated. Each cell was relaxed again after the Sc had been pushed 0.3 Å off its place, so that no symmetry could hold it. That lowered the cell's energy by 1.75 eV for the lone Sc on N1, and the results above are for that form. A lower form may still have been missed. Zero-point motion and the entropy of vibrations are left out."]}, "run_times": {"this_property": ["Choice of a supercell: 2 s on 16 vCPUs (Intel Xeon).", "r²SCAN single point (16 atoms, 1,134 k-points): 3.2 min on 4 vCPUs (AMD EPYC 7R43).", "r²SCAN single point, 11 runs: from 20 s (16 atoms, 1,134 k-points) to 17 min (96 atoms, 189 k-points) on 16 vCPUs, summing to 50 min.", "r²SCAN single point (96 atoms, 189 k-points, spin-polarised): 11 min on 32 vCPUs (Intel Xeon).", "r²SCAN relaxation in a fixed cell, 15 runs (96 atoms, 16 k-points): from 46 s (5 steps) to 20 min (spin-polarised, 14 steps) on 16 vCPUs, summing to 57 min.", "Together these used 35 vCPU-hours.", "Its runs, timed or not, include those on the perfect crystal, but not any shared ones behind its elements' energies and its competing phases."]}}